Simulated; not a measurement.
{"material": "amorphous Hf₀.₈Sr₀.₂O₁.₈ on GaN", "family": "amorphous insulators on GaN and silicon carbide", "design": {"channel": "GaN", "host": "Hf", "guest": "Sr", "share": 0.2, "nitrogen": 0}, "what": "one periodic stack of amorphous Hf₀.₈Sr₀.₂O₁.₈ and GaN(0001), with two interfaces", "formula": "Ga120Hf28Sr7H18N120O72", "method": "Quenched from the melt with the learned potential PET-MAD, and partly relaxed in r²SCAN with the channel's inner planes held. The barriers use this stack's line-up, HSE06 edges for the channel, and dielectric-dependent PBE0 edges for the vibrating glass. The channel is two mirrored halves, whose backs are capped with hydrogen and face each other across a gap.", "check_against_measurements": {"summary": "Barriers for holes were compared with 18 photoemission values from three groups, mostly of simple oxides on GaN. A change of insulator within one group's values was 0.63 eV off, against 1.03 eV for predicting no change, but among the metal oxides alone it was hardly better than predicting no change. Barriers for electrons failed the same check (1.6 eV off, no better than no change), and oxynitrides, the interface's own dipole and the other properties are unchecked.", "properties": {"barrier for holes": {"bar": "missed, with an error in a change of 0.63 eV, where 0.5 was allowed and predicting no change gives 1.03", "least_change_taken_as_resolved": "0.65 eV"}}, "failed": {"barrier for electrons": "an error in a change of 1.63 eV, against a bar of 0.50 and 1.60 for predicting no change"}}, "known_limit": "Against 12 measured cases on GaN and SiC, ten of this method's conduction edges were within about 0.8 eV, as often high as low. MgO's was about 3 eV too low, and that of an oxide of Al and Ti 1.5 eV too high. So a change in the barrier for electrons between insulators was no better than predicting none.", "caveats": ["By our own rule, a cell is partly crystallised if its cations' strongest Bragg peak is over half a perfect crystal's. Glassy ones have 0.15 to 0.4 of it, and some lie between.", "The hybrid's gaps of these glasses can miss those of real films by about 2 eV either way. Silica's is 9.9 eV against a measured 8.9 (Afanas'ev and Stesmans, 2000), and MgO's barriers on GaN are 2.3 eV for holes and 0.1 for electrons, against a measured 1.2 and 2.8 (Supardan and colleagues, 2019)."], "against_photoemission": "This very pair wasn't compared. In the check's HfO₂ on GaN, the barrier for holes is 0.31 eV above the median of 2 series of measurements (whose values span 1.3 eV). This design may miss by another amount.", "quench_ps": 13.8, "partly_crystallised": false, "strongest_bragg_peak_of_the_cations": 0.27, "barriers_ev": {"electrons": 1.897, "holes": 1.287}, "r2scan_gap_at_one_k_point_ev": 2.417, "largest_force_left_ev_angstrom": 0.139, "structure_from_learned_potential": {"lattice_angstrom": [[9.567, 5.524, 0.0], [-9.567, 5.524, 0.0], [0.0, 0.0, 45.64]], "sites_fractional": [["Ga", 0.9988, 0.4959, 0.613], ["Ga", 0.1681, 0.8323, 0.615], ["Ga", 0.0017, 0.9966, 0.6149], ["Ga", 0.1686, 0.3299, 0.6136], ["Ga", 0.3352, 0.6656, 0.612], ["Ga", 0.3333, 0.1696, 0.6141], ["Ga", 0.504, 0.4994, 0.6149], ["Ga", 0.6684, 0.8298, 0.6155], ["Ga", 0.5098, 0.9966, 0.6144], ["Ga", 0.6673, 0.3299, 0.6136], ["Ga", 0.8389, 0.6646, 0.6162], ["Ga", 0.8371, 0.1637, 0.6144], ["N", 0.1654, 0.6655, 0.6001], ["N", 0.3392, 0.0007, 0.6026], ["N", 0.1654, 0.1635, 0.5997], ["N", 0.3364, 0.4963, 0.6004], ["N", 0.504, 0.8292, 0.5997], ["N", 0.5025, 0.3333, 0.6004], ["N", 0.6717, 0.6651, 0.6016], ["N", 0.8334, 0.9958, 0.6011], ["N", 0.6714, 0.1648, 0.5999], ["N", 0.8342, 0.4991, 0.6004], ["N", 0.0014, 0.831, 0.6009], ["N", 0.0025, 0.331, 0.5999], ["Ga", 0.1661, 0.6668, 0.5575], ["Ga", 0.3343, 0.0002, 0.5587], ["Ga", 0.1662, 0.1661, 0.5575], ["Ga", 0.3339, 0.499, 0.5577], ["Ga", 0.5012, 0.8332, 0.5574], ["Ga", 0.5003, 0.3336, 0.5578], ["Ga", 0.6676, 0.6667, 0.5585], ["Ga", 0.8332, 0.9993, 0.5582], ["Ga", 0.6675, 0.1664, 0.5576], ["Ga", 0.8333, 0.5005, 0.5578], ["Ga", 0.9998, 0.8329, 0.5582], ["Ga", 0.0002, 0.3327, 0.5575], ["N", 0.0, 0.5, 0.5438], ["N", 0.1667, 0.8333, 0.5438], ["N", 0.0, 0.0, 0.5438], ["N", 0.1667, 0.3333, 0.5438], ["N", 0.3333, 0.6667, 0.5438], ["N", 0.3333, 0.1667, 0.5438], ["N", 0.5, 0.5, 0.5438], ["N", 0.6667, 0.8333, 0.5438], ["N", 0.5, 0.0, 0.5438], ["N", 0.6667, 0.3333, 0.5438], ["N", 0.8333, 0.6667, 0.5438], ["N", 0.8333, 0.1667, 0.5438], ["Ga", 0.0, 0.5, 0.5009], ["Ga", 0.1667, 0.8333, 0.5009], ["Ga", 0.0, 0.0, 0.5009], ["Ga", 0.1667, 0.3333, 0.5009], ["Ga", 0.3333, 0.6667, 0.5009], ["Ga", 0.3333, 0.1667, 0.5009], ["Ga", 0.5, 0.5, 0.5009], ["Ga", 0.6667, 0.8333, 0.5009], ["Ga", 0.5, 0.0, 0.5009], ["Ga", 0.6667, 0.3333, 0.5009], ["Ga", 0.8333, 0.6667, 0.5009], ["Ga", 0.8333, 0.1667, 0.5009], ["N", 0.1667, 0.6667, 0.4869], ["N", 0.3333, 1.0, 0.4869], ["N", 0.1667, 0.1667, 0.4869], ["N", 0.3333, 0.5, 0.4869], ["N", 0.5, 0.8333, 0.4869], ["N", 0.5, 0.3333, 0.4869], ["N", 0.6667, 0.6667, 0.4869], ["N", 0.8333, 1.0, 0.4869], ["N", 0.6667, 0.1667, 0.4869], ["N", 0.8333, 0.5, 0.4869], ["N", 0.0, 0.8333, 0.4869], ["N", 1.0, 0.3333, 0.4869], ["Ga", 0.1667, 0.6667, 0.444], ["Ga", 0.3333, 1.0, 0.444], ["Ga", 0.1667, 0.1667, 0.444], ["Ga", 0.3333, 0.5, 0.444], ["Ga", 0.5, 0.8333, 0.444], ["Ga", 0.5, 0.3333, 0.444], ["Ga", 0.6667, 0.6667, 0.444], ["Ga", 0.8333, 1.0, 0.444], ["Ga", 0.6667, 0.1667, 0.444], ["Ga", 0.8333, 0.5, 0.444], ["Ga", 0.0, 0.8333, 0.444], ["Ga", 1.0, 0.3333, 0.444], ["N", 0.0, 0.5, 0.43], ["N", 0.1667, 0.8333, 0.43], ["N", 0.0, 0.0, 0.43], ["N", 0.1667, 0.3333, 0.43], ["N", 0.3333, 0.6667, 0.43], ["N", 0.3333, 0.1667, 0.43], ["N", 0.5, 0.5, 0.43], ["N", 0.6667, 0.8333, 0.43], ["N", 0.5, 0.0, 0.43], ["N", 0.6667, 0.3333, 0.43], ["N", 0.8333, 0.6667, 0.43], ["N", 0.8333, 0.1667, 0.43], ["Ga", 0.0, 0.5, 0.3871], ["Ga", 0.1667, 0.8333, 0.3871], ["Ga", 0.0, 0.0, 0.3871], ["Ga", 0.1667, 0.3333, 0.3871], ["Ga", 0.3333, 0.6667, 0.3871], ["Ga", 0.3333, 0.1667, 0.3871], ["Ga", 0.5, 0.5, 0.3871], ["Ga", 0.6667, 0.8333, 0.3871], ["Ga", 0.5, 0.0, 0.3871], ["Ga", 0.6667, 0.3333, 0.3871], ["Ga", 0.8333, 0.6667, 0.3871], ["Ga", 0.8333, 0.1667, 0.3871], ["N", 0.1667, 0.6667, 0.3731], ["N", 0.3333, 1.0, 0.3731], ["N", 0.1667, 0.1667, 0.3731], ["N", 0.3333, 0.5, 0.3731], ["N", 0.5, 0.8333, 0.3731], ["N", 0.5, 0.3333, 0.3731], ["N", 0.6667, 0.6667, 0.3731], ["N", 0.8333, 1.0, 0.3731], ["N", 0.6667, 0.1667, 0.3731], ["N", 0.8333, 0.5, 0.3731], ["N", 0.0, 0.8333, 0.3731], ["N", 1.0, 0.3333, 0.3731], ["H", 0.3333, 1.0, 0.3508], ["H", 0.1667, 0.1667, 0.3508], ["H", 0.3333, 0.5, 0.3508], ["H", 0.5, 0.8333, 0.3508], ["H", 0.6667, 0.6667, 0.3508], ["H", 0.6667, 0.1667, 0.3508], ["H", 0.8333, 0.5, 0.3508], ["H", 0.0, 0.8333, 0.3508], ["H", 1.0, 0.3333, 0.3508], ["Ga", 0.9992, 0.5102, 0.0007], ["Ga", 0.1677, 0.8378, 0.9999], ["Ga", 0.9949, 0.0007, 0.9963], ["Ga", 0.1725, 0.3335, 0.0003], ["Ga", 0.3298, 0.6593, 0.9988], ["Ga", 0.3326, 0.1684, 0.0073], ["Ga", 0.5065, 0.5069, 0.0019], ["Ga", 0.668, 0.8369, 0.9979], ["Ga", 0.5002, 0.0055, 0.9994], ["Ga", 0.6711, 0.3384, 0.9993], ["Ga", 0.834, 0.6738, 0.0019], ["Ga", 0.8319, 0.1678, 0.9989], ["N", 0.1699, 0.6711, 0.0141], ["N", 0.3341, 0.002, 0.0147], ["N", 0.1627, 0.163, 0.0142], ["N", 0.3359, 0.499, 0.0153], ["N", 0.4976, 0.834, 0.0117], ["N", 0.5018, 0.3356, 0.0139], ["N", 0.6686, 0.674, 0.0152], ["N", 0.8316, 0.003, 0.0135], ["N", 0.6677, 0.1693, 0.0141], ["N", 0.8322, 0.5052, 0.015], ["N", 0.0025, 0.8408, 0.0141], ["N", 0.0023, 0.3383, 0.0115], ["Ga", 0.1677, 0.6673, 0.0567], ["Ga", 0.3335, 0.9983, 0.0578], ["Ga", 0.1637, 0.1654, 0.0574], ["Ga", 0.3336, 0.5003, 0.0573], ["Ga", 0.5001, 0.833, 0.0556], ["Ga", 0.5022, 0.3351, 0.0576], ["Ga", 0.6674, 0.6687, 0.0574], ["Ga", 0.833, 1.0, 0.0561], ["Ga", 0.6672, 0.1668, 0.0566], ["Ga", 0.8333, 0.5007, 0.0573], ["Ga", 0.0007, 0.8353, 0.0565], ["Ga", 0.9998, 0.3337, 0.056], ["N", 0.0, 0.5, 0.0709], ["N", 0.1667, 0.8333, 0.0709], ["N", 0.0, 0.0, 0.0709], ["N", 0.1667, 0.3333, 0.0709], ["N", 0.3333, 0.6667, 0.0709], ["N", 0.3333, 0.1667, 0.0709], ["N", 0.5, 0.5, 0.0709], ["N", 0.6667, 0.8333, 0.0709], ["N", 0.5, 0.0, 0.0709], ["N", 0.6667, 0.3333, 0.0709], ["N", 0.8333, 0.6667, 0.0709], ["N", 0.8333, 0.1667, 0.0709], ["Ga", 0.0, 0.5, 0.1138], ["Ga", 0.1667, 0.8333, 0.1138], ["Ga", 0.0, 0.0, 0.1138], ["Ga", 0.1667, 0.3333, 0.1138], ["Ga", 0.3333, 0.6667, 0.1138], ["Ga", 0.3333, 0.1667, 0.1138], ["Ga", 0.5, 0.5, 0.1138], ["Ga", 0.6667, 0.8333, 0.1138], ["Ga", 0.5, 0.0, 0.1138], ["Ga", 0.6667, 0.3333, 0.1138], ["Ga", 0.8333, 0.6667, 0.1138], ["Ga", 0.8333, 0.1667, 0.1138], ["N", 0.1667, 0.6667, 0.1278], ["N", 0.3333, 1.0, 0.1278], ["N", 0.1667, 0.1667, 0.1278], ["N", 0.3333, 0.5, 0.1278], ["N", 0.5, 0.8333, 0.1278], ["N", 0.5, 0.3333, 0.1278], ["N", 0.6667, 0.6667, 0.1278], ["N", 0.8333, 1.0, 0.1278], ["N", 0.6667, 0.1667, 0.1278], ["N", 0.8333, 0.5, 0.1278], ["N", 0.0, 0.8333, 0.1278], ["N", 1.0, 0.3333, 0.1278], ["Ga", 0.1667, 0.6667, 0.1707], ["Ga", 0.3333, 1.0, 0.1707], ["Ga", 0.1667, 0.1667, 0.1707], ["Ga", 0.3333, 0.5, 0.1707], ["Ga", 0.5, 0.8333, 0.1707], ["Ga", 0.5, 0.3333, 0.1707], ["Ga", 0.6667, 0.6667, 0.1707], ["Ga", 0.8333, 1.0, 0.1707], ["Ga", 0.6667, 0.1667, 0.1707], ["Ga", 0.8333, 0.5, 0.1707], ["Ga", 0.0, 0.8333, 0.1707], ["Ga", 1.0, 0.3333, 0.1707], ["N", 0.0, 0.5, 0.1847], ["N", 0.1667, 0.8333, 0.1847], ["N", 0.0, 0.0, 0.1847], ["N", 0.1667, 0.3333, 0.1847], ["N", 0.3333, 0.6667, 0.1847], ["N", 0.3333, 0.1667, 0.1847], ["N", 0.5, 0.5, 0.1847], ["N", 0.6667, 0.8333, 0.1847], ["N", 0.5, 0.0, 0.1847], ["N", 0.6667, 0.3333, 0.1847], ["N", 0.8333, 0.6667, 0.1847], ["N", 0.8333, 0.1667, 0.1847], ["Ga", 0.0, 0.5, 0.2276], ["Ga", 0.1667, 0.8333, 0.2276], ["Ga", 0.0, 0.0, 0.2276], ["Ga", 0.1667, 0.3333, 0.2276], ["Ga", 0.3333, 0.6667, 0.2276], ["Ga", 0.3333, 0.1667, 0.2276], ["Ga", 0.5, 0.5, 0.2276], ["Ga", 0.6667, 0.8333, 0.2276], ["Ga", 0.5, 0.0, 0.2276], ["Ga", 0.6667, 0.3333, 0.2276], ["Ga", 0.8333, 0.6667, 0.2276], ["Ga", 0.8333, 0.1667, 0.2276], ["N", 0.1667, 0.6667, 0.2416], ["N", 0.3333, 1.0, 0.2416], ["N", 0.1667, 0.1667, 0.2416], ["N", 0.3333, 0.5, 0.2416], ["N", 0.5, 0.8333, 0.2416], ["N", 0.5, 0.3333, 0.2416], ["N", 0.6667, 0.6667, 0.2416], ["N", 0.8333, 1.0, 0.2416], ["N", 0.6667, 0.1667, 0.2416], ["N", 0.8333, 0.5, 0.2416], ["N", 0.0, 0.8333, 0.2416], ["N", 1.0, 0.3333, 0.2416], ["H", 0.3333, 1.0, 0.264], ["H", 0.1667, 0.1667, 0.264], ["H", 0.3333, 0.5, 0.264], ["H", 0.5, 0.8333, 0.264], ["H", 0.6667, 0.6667, 0.264], ["H", 0.6667, 0.1667, 0.264], ["H", 0.8333, 0.5, 0.264], ["H", 0.0, 0.8333, 0.264], ["H", 1.0, 0.3333, 0.264], ["O", 0.7244, 0.7464, 0.767], ["Hf", 0.8164, 0.1904, 0.7401], ["Hf", 0.1433, 0.6887, 0.8613], ["O", 0.0368, 0.9748, 0.8345], ["Hf", 0.4504, 0.3537, 0.8685], ["O", 0.6718, 0.8134, 0.657], ["O", 0.5627, 0.9845, 0.8121], ["O", 0.543, 0.9825, 0.6533], ["O", 0.2018, 0.187, 0.8001], ["Sr", 0.0319, 0.3751, 0.9377], ["O", 0.2158, 0.5728, 0.7515], ["O", 0.352, 0.1463, 0.8649], ["O", 0.8475, 0.6635, 0.6578], ["O", 0.4722, 0.6536, 0.784], ["Sr", 0.2686, 0.4444, 0.8074], ["Hf", 0.0731, 0.3206, 0.8705], ["O", 0.6771, 0.2209, 0.7645], ["Hf", 0.6202, 0.9268, 0.6872], ["O", 0.636, 0.7663, 0.714], ["O", 0.181, 0.2013, 0.7114], ["O", 0.7403, 0.9977, 0.7586], ["Hf", 0.3789, 0.5976, 0.8745], ["O", 0.4422, 0.3854, 0.9092], ["Hf", 0.3595, 0.4683, 0.9376], ["O", 0.4804, 0.2585, 0.6987], ["O", 0.4921, 0.0291, 0.9594], ["O", 0.8415, 0.7011, 0.9617], ["O", 0.8005, 0.8424, 0.9048], ["O", 0.9875, 0.4694, 0.6539], ["Hf", 0.9748, 0.0707, 0.8076], ["O", 0.998, 0.2322, 0.8308], ["Sr", 0.7129, 0.3911, 0.8075], ["O", 0.3036, 0.482, 0.7017], ["O", 0.1655, 0.3327, 0.6552], ["O", 0.5019, 0.6522, 0.9123], ["O", 0.1641, 0.8435, 0.96], ["Hf", 0.6105, 0.8612, 0.7897], ["O", 0.8598, 0.1692, 0.6554], ["O", 0.678, 0.8359, 0.957], ["O", 0.8554, 0.0323, 0.7075], ["O", 0.9933, 0.5424, 0.9606], ["Hf", 0.6878, 0.6821, 0.933], ["Hf", 0.0382, 0.7469, 0.6887], ["O", 0.5197, 0.5077, 0.6563], ["Hf", 0.5488, 0.5822, 0.7527], ["O", 0.194, 0.5424, 0.8481], ["Hf", 0.8426, 0.8877, 0.7376], ["Hf", 0.2833, 0.7651, 0.7336], ["O", 0.4773, 0.1786, 0.8156], ["O", 0.3732, 0.7745, 0.8762], ["O", 0.9777, 0.172, 0.9007], ["O", 0.4269, 0.8369, 0.7034], ["Hf", 0.0031, 0.6984, 0.939], ["O", 0.3168, 0.6546, 0.6512], ["Hf", 0.6071, 0.3355, 0.7329], ["Hf", 0.6532, 0.1745, 0.9367], ["O", 0.4279, 0.1686, 0.7496], ["Hf", 0.2464, 0.0485, 0.8287], ["O", 0.0073, 0.0073, 0.6548], ["Hf", 0.1679, 0.3875, 0.7368], ["Hf", 0.472, 0.0613, 0.7822], ["O", 0.658, 0.263, 0.8976], ["Hf", 0.8379, 0.015, 0.9274], ["Sr", 0.802, 0.7581, 0.8551], ["O", 0.5795, 0.5049, 0.7124], ["O", 0.2032, 0.3251, 0.9611], ["O", 0.685, 0.3374, 0.9601], ["O", 0.6195, 0.4597, 0.7672], ["O", 0.9706, 0.0202, 0.9577], ["O", 0.6836, 0.1239, 0.7032], ["O", 0.3255, 0.3711, 0.7566], ["O", 0.2723, 0.3557, 0.8569], ["O", 0.0138, 0.0097, 0.7626], ["Hf", 0.8054, 0.4572, 0.883], ["O", 0.8786, 0.7652, 0.7095], ["O", 0.6802, 0.3168, 0.6529], ["Sr", 0.376, 0.028, 0.6803], ["O", 0.9573, 0.4064, 0.8848], ["O", 0.1065, 0.709, 0.9026], ["O", 0.8068, 0.5994, 0.9096], ["O", 0.7765, 0.9144, 0.816], ["Sr", 0.419, 0.8189, 0.9304], ["Hf", 0.8169, 0.3101, 0.6773], ["O", 0.2352, 0.8709, 0.8406], ["O", 0.159, 0.8384, 0.6554], ["O", 0.7969, 0.3815, 0.7175], ["O", 0.1177, 0.6271, 0.7013], ["O", 0.8193, 0.1687, 0.9571], ["O", 0.6539, 0.4293, 0.8544], ["O", 0.0022, 0.3205, 0.7046], ["O", 0.536, 0.53, 0.9618], ["O", 0.3246, 0.1995, 0.6533], ["O", 0.317, 0.6142, 0.9597], ["Hf", 0.1755, 0.5158, 0.6748], ["O", 0.5181, 0.5784, 0.8512], ["Sr", 0.515, 0.031, 0.863], ["Hf", 0.6876, 0.6635, 0.6814], ["Hf", 0.2332, 0.1391, 0.7596], ["O", 0.4322, 0.8762, 0.763], ["O", 0.9363, 0.6017, 0.8498], ["O", 0.2272, 0.4625, 0.9038], ["O", 0.6576, 0.0171, 0.9119], ["Hf", 0.3768, 0.3465, 0.6835], ["Hf", 0.0191, 0.1517, 0.68], ["O", 0.9982, 0.265, 0.7626], ["O", 0.2582, 0.9938, 0.7843], ["O", 0.186, 0.8728, 0.7184]]}, "structure_after_r2scan": {"lattice_angstrom": [[9.567, 5.524, 0.0], [-9.567, 5.524, 0.0], [0.0, 0.0, 45.64]], "sites_fractional": [["Ga", 0.9966, 0.4954, 0.6131], ["Ga", 0.1659, 0.8322, 0.6151], ["Ga", 0.9999, 0.9963, 0.6153], ["Ga", 0.1668, 0.3299, 0.6139], ["Ga", 0.3332, 0.6655, 0.6124], ["Ga", 0.3314, 0.1699, 0.6142], ["Ga", 0.5022, 0.4992, 0.6152], ["Ga", 0.6667, 0.8296, 0.6153], ["Ga", 0.5065, 0.9962, 0.6142], ["Ga", 0.6656, 0.3297, 0.6139], ["Ga", 0.8364, 0.6643, 0.6164], ["Ga", 0.835, 0.1634, 0.6144], ["N", 0.1635, 0.6652, 0.6002], ["N", 0.3367, 0.0009, 0.6024], ["N", 0.1633, 0.1633, 0.5998], ["N", 0.3348, 0.4964, 0.6006], ["N", 0.5021, 0.8289, 0.5997], ["N", 0.5011, 0.3335, 0.6005], ["N", 0.6698, 0.6647, 0.6016], ["N", 0.8322, 0.9958, 0.6011], ["N", 0.6697, 0.1647, 0.6001], ["N", 0.8323, 0.4989, 0.6006], ["N", 0.9992, 0.8307, 0.601], ["N", 0.0009, 0.3307, 0.6], ["Ga", 0.1658, 0.6668, 0.5577], ["Ga", 0.334, 0.0003, 0.5586], ["Ga", 0.1658, 0.1661, 0.5576], ["Ga", 0.3337, 0.499, 0.5579], ["Ga", 0.501, 0.8331, 0.5575], ["Ga", 0.5003, 0.3337, 0.5579], ["Ga", 0.6674, 0.6666, 0.5585], ["Ga", 0.8332, 0.9994, 0.5583], ["Ga", 0.6674, 0.1665, 0.5577], ["Ga", 0.8331, 0.5005, 0.5579], ["Ga", 0.9995, 0.8329, 0.5583], ["Ga", 0.0001, 0.3327, 0.5576], ["N", 0.0, 0.5, 0.5438], ["N", 0.1667, 0.8333, 0.5438], ["N", 0.0, 0.0, 0.5438], ["N", 0.1667, 0.3333, 0.5438], ["N", 0.3333, 0.6667, 0.5438], ["N", 0.3333, 0.1667, 0.5438], ["N", 0.5, 0.5, 0.5438], ["N", 0.6667, 0.8333, 0.5438], ["N", 0.5, 0.0, 0.5438], ["N", 0.6667, 0.3333, 0.5438], ["N", 0.8333, 0.6667, 0.5438], ["N", 0.8333, 0.1667, 0.5438], ["Ga", 0.0, 0.5, 0.5009], ["Ga", 0.1667, 0.8333, 0.5009], ["Ga", 0.0, 0.0, 0.5009], ["Ga", 0.1667, 0.3333, 0.5009], ["Ga", 0.3333, 0.6667, 0.5009], ["Ga", 0.3333, 0.1667, 0.5009], ["Ga", 0.5, 0.5, 0.5009], ["Ga", 0.6667, 0.8333, 0.5009], ["Ga", 0.5, 0.0, 0.5009], ["Ga", 0.6667, 0.3333, 0.5009], ["Ga", 0.8333, 0.6667, 0.5009], ["Ga", 0.8333, 0.1667, 0.5009], ["N", 0.1667, 0.6667, 0.4869], ["N", 0.3333, 1.0, 0.4869], ["N", 0.1667, 0.1667, 0.4869], ["N", 0.3333, 0.5, 0.4869], ["N", 0.5, 0.8333, 0.4869], ["N", 0.5, 0.3333, 0.4869], ["N", 0.6667, 0.6667, 0.4869], ["N", 0.8333, 1.0, 0.4869], ["N", 0.6667, 0.1667, 0.4869], ["N", 0.8333, 0.5, 0.4869], ["N", 0.0, 0.8333, 0.4869], ["N", 1.0, 0.3333, 0.4869], ["Ga", 0.1667, 0.6667, 0.444], ["Ga", 0.3333, 1.0, 0.444], ["Ga", 0.1667, 0.1667, 0.444], ["Ga", 0.3333, 0.5, 0.444], ["Ga", 0.5, 0.8333, 0.444], ["Ga", 0.5, 0.3333, 0.444], ["Ga", 0.6667, 0.6667, 0.444], ["Ga", 0.8333, 1.0, 0.444], ["Ga", 0.6667, 0.1667, 0.444], ["Ga", 0.8333, 0.5, 0.444], ["Ga", 0.0, 0.8333, 0.444], ["Ga", 1.0, 0.3333, 0.444], ["N", 0.0, 0.5, 0.43], ["N", 0.1667, 0.8333, 0.43], ["N", 0.0, 0.0, 0.43], ["N", 0.1667, 0.3333, 0.43], ["N", 0.3333, 0.6667, 0.43], ["N", 0.3333, 0.1667, 0.43], ["N", 0.5, 0.5, 0.43], ["N", 0.6667, 0.8333, 0.43], ["N", 0.5, 0.0, 0.43], ["N", 0.6667, 0.3333, 0.43], ["N", 0.8333, 0.6667, 0.43], ["N", 0.8333, 0.1667, 0.43], ["Ga", 0.0, 0.5, 0.3871], ["Ga", 0.1667, 0.8333, 0.3871], ["Ga", 0.0, 0.0, 0.3871], ["Ga", 0.1667, 0.3333, 0.3871], ["Ga", 0.3333, 0.6667, 0.3871], ["Ga", 0.3333, 0.1667, 0.3871], ["Ga", 0.5, 0.5, 0.3871], ["Ga", 0.6667, 0.8333, 0.3871], ["Ga", 0.5, 0.0, 0.3871], ["Ga", 0.6667, 0.3333, 0.3871], ["Ga", 0.8333, 0.6667, 0.3871], ["Ga", 0.8333, 0.1667, 0.3871], ["N", 0.1667, 0.6667, 0.3731], ["N", 0.3333, 1.0, 0.3731], ["N", 0.1667, 0.1667, 0.3731], ["N", 0.3333, 0.5, 0.3731], ["N", 0.5, 0.8333, 0.3731], ["N", 0.5, 0.3333, 0.3731], ["N", 0.6667, 0.6667, 0.3731], ["N", 0.8333, 1.0, 0.3731], ["N", 0.6667, 0.1667, 0.3731], ["N", 0.8333, 0.5, 0.3731], ["N", 0.0, 0.8333, 0.3731], ["N", 1.0, 0.3333, 0.3731], ["H", 0.3333, 1.0, 0.3508], ["H", 0.1667, 0.1667, 0.3508], ["H", 0.3333, 0.5, 0.3508], ["H", 0.5, 0.8333, 0.3508], ["H", 0.6667, 0.6667, 0.3508], ["H", 0.6667, 0.1667, 0.3508], ["H", 0.8333, 0.5, 0.3508], ["H", 0.0, 0.8333, 0.3508], ["H", 1.0, 0.3333, 0.3508], ["Ga", 0.9986, 0.5099, 0.0009], ["Ga", 0.1656, 0.8368, 0.0001], ["Ga", 0.9939, 0.0007, 0.9963], ["Ga", 0.1714, 0.3333, 0.0005], ["Ga", 0.3289, 0.6589, 0.999], ["Ga", 0.3319, 0.1679, 0.0068], ["Ga", 0.5049, 0.5061, 0.0018], ["Ga", 0.6673, 0.8359, 0.9981], ["Ga", 0.4986, 0.004, 0.9996], ["Ga", 0.6703, 0.3374, 0.9994], ["Ga", 0.8326, 0.673, 0.0019], ["Ga", 0.8299, 0.1663, 0.999], ["N", 0.169, 0.6709, 0.0143], ["N", 0.3327, 0.0015, 0.0147], ["N", 0.1623, 0.1629, 0.0143], ["N", 0.3352, 0.4987, 0.0154], ["N", 0.4971, 0.8333, 0.0119], ["N", 0.5011, 0.3352, 0.0139], ["N", 0.6673, 0.6729, 0.0153], ["N", 0.8308, 0.0024, 0.0137], ["N", 0.6664, 0.1681, 0.0143], ["N", 0.8313, 0.5048, 0.015], ["N", 0.0009, 0.8403, 0.0141], ["N", 0.0007, 0.3375, 0.0117], ["Ga", 0.1675, 0.6673, 0.0567], ["Ga", 0.3333, 0.9984, 0.0576], ["Ga", 0.1637, 0.1652, 0.0573], ["Ga", 0.3336, 0.5003, 0.0573], ["Ga", 0.5001, 0.833, 0.0556], ["Ga", 0.5019, 0.335, 0.0574], ["Ga", 0.6673, 0.6686, 0.0573], ["Ga", 0.8328, 0.9999, 0.0561], ["Ga", 0.667, 0.1666, 0.0566], ["Ga", 0.833, 0.5008, 0.0572], ["Ga", 0.0003, 0.8352, 0.0564], ["Ga", 0.9995, 0.3337, 0.0559], ["N", 0.0, 0.5, 0.0709], ["N", 0.1667, 0.8333, 0.0709], ["N", 0.0, 0.0, 0.0709], ["N", 0.1667, 0.3333, 0.0709], ["N", 0.3333, 0.6667, 0.0709], ["N", 0.3333, 0.1667, 0.0709], ["N", 0.5, 0.5, 0.0709], ["N", 0.6667, 0.8333, 0.0709], ["N", 0.5, 0.0, 0.0709], ["N", 0.6667, 0.3333, 0.0709], ["N", 0.8333, 0.6667, 0.0709], ["N", 0.8333, 0.1667, 0.0709], ["Ga", 0.0, 0.5, 0.1138], ["Ga", 0.1667, 0.8333, 0.1138], ["Ga", 0.0, 0.0, 0.1138], ["Ga", 0.1667, 0.3333, 0.1138], ["Ga", 0.3333, 0.6667, 0.1138], ["Ga", 0.3333, 0.1667, 0.1138], ["Ga", 0.5, 0.5, 0.1138], ["Ga", 0.6667, 0.8333, 0.1138], ["Ga", 0.5, 0.0, 0.1138], ["Ga", 0.6667, 0.3333, 0.1138], ["Ga", 0.8333, 0.6667, 0.1138], ["Ga", 0.8333, 0.1667, 0.1138], ["N", 0.1667, 0.6667, 0.1278], ["N", 0.3333, 1.0, 0.1278], ["N", 0.1667, 0.1667, 0.1278], ["N", 0.3333, 0.5, 0.1278], ["N", 0.5, 0.8333, 0.1278], ["N", 0.5, 0.3333, 0.1278], ["N", 0.6667, 0.6667, 0.1278], ["N", 0.8333, 1.0, 0.1278], ["N", 0.6667, 0.1667, 0.1278], ["N", 0.8333, 0.5, 0.1278], ["N", 0.0, 0.8333, 0.1278], ["N", 1.0, 0.3333, 0.1278], ["Ga", 0.1667, 0.6667, 0.1707], ["Ga", 0.3333, 1.0, 0.1707], ["Ga", 0.1667, 0.1667, 0.1707], ["Ga", 0.3333, 0.5, 0.1707], ["Ga", 0.5, 0.8333, 0.1707], ["Ga", 0.5, 0.3333, 0.1707], ["Ga", 0.6667, 0.6667, 0.1707], ["Ga", 0.8333, 1.0, 0.1707], ["Ga", 0.6667, 0.1667, 0.1707], ["Ga", 0.8333, 0.5, 0.1707], ["Ga", 0.0, 0.8333, 0.1707], ["Ga", 1.0, 0.3333, 0.1707], ["N", 0.0, 0.5, 0.1847], ["N", 0.1667, 0.8333, 0.1847], ["N", 0.0, 0.0, 0.1847], ["N", 0.1667, 0.3333, 0.1847], ["N", 0.3333, 0.6667, 0.1847], ["N", 0.3333, 0.1667, 0.1847], ["N", 0.5, 0.5, 0.1847], ["N", 0.6667, 0.8333, 0.1847], ["N", 0.5, 0.0, 0.1847], ["N", 0.6667, 0.3333, 0.1847], ["N", 0.8333, 0.6667, 0.1847], ["N", 0.8333, 0.1667, 0.1847], ["Ga", 0.0, 0.5, 0.2276], ["Ga", 0.1667, 0.8333, 0.2276], ["Ga", 0.0, 0.0, 0.2276], ["Ga", 0.1667, 0.3333, 0.2276], ["Ga", 0.3333, 0.6667, 0.2276], ["Ga", 0.3333, 0.1667, 0.2276], ["Ga", 0.5, 0.5, 0.2276], ["Ga", 0.6667, 0.8333, 0.2276], ["Ga", 0.5, 0.0, 0.2276], ["Ga", 0.6667, 0.3333, 0.2276], ["Ga", 0.8333, 0.6667, 0.2276], ["Ga", 0.8333, 0.1667, 0.2276], ["N", 0.1667, 0.6667, 0.2416], ["N", 0.3333, 1.0, 0.2416], ["N", 0.1667, 0.1667, 0.2416], ["N", 0.3333, 0.5, 0.2416], ["N", 0.5, 0.8333, 0.2416], ["N", 0.5, 0.3333, 0.2416], ["N", 0.6667, 0.6667, 0.2416], ["N", 0.8333, 1.0, 0.2416], ["N", 0.6667, 0.1667, 0.2416], ["N", 0.8333, 0.5, 0.2416], ["N", 0.0, 0.8333, 0.2416], ["N", 1.0, 0.3333, 0.2416], ["H", 0.3333, 1.0, 0.264], ["H", 0.1667, 0.1667, 0.264], ["H", 0.3333, 0.5, 0.264], ["H", 0.5, 0.8333, 0.264], ["H", 0.6667, 0.6667, 0.264], ["H", 0.6667, 0.1667, 0.264], ["H", 0.8333, 0.5, 0.264], ["H", 0.0, 0.8333, 0.264], ["H", 1.0, 0.3333, 0.264], ["O", 0.7073, 0.7407, 0.7665], ["Hf", 0.806, 0.186, 0.7402], ["Hf", 0.1374, 0.687, 0.8619], ["O", 0.0252, 0.9695, 0.8351], ["Hf", 0.4433, 0.3518, 0.8683], ["O", 0.6668, 0.8133, 0.6566], ["O", 0.5531, 0.9792, 0.8121], ["O", 0.5322, 0.9811, 0.6532], ["O", 0.1905, 0.1816, 0.8005], ["Sr", 0.0256, 0.3709, 0.9378], ["O", 0.204, 0.5689, 0.7508], ["O", 0.338, 0.144, 0.8652], ["O", 0.8415, 0.6644, 0.658], ["O", 0.4582, 0.6441, 0.7863], ["Sr", 0.2389, 0.4357, 0.8062], ["Hf", 0.0666, 0.3185, 0.8708], ["O", 0.6643, 0.214, 0.7645], ["Hf", 0.6094, 0.924, 0.6866], ["O", 0.6307, 0.7722, 0.7126], ["O", 0.1719, 0.2007, 0.7114], ["O", 0.7278, 0.9935, 0.7588], ["Hf", 0.3734, 0.5944, 0.8742], ["O", 0.4356, 0.3823, 0.9091], ["Hf", 0.3542, 0.4667, 0.9373], ["O", 0.4698, 0.258, 0.6996], ["O", 0.4857, 0.0236, 0.9598], ["O", 0.8365, 0.6972, 0.9618], ["O", 0.7968, 0.8385, 0.9052], ["O", 0.9814, 0.4668, 0.6539], ["Hf", 0.9634, 0.0639, 0.808], ["O", 0.9889, 0.2266, 0.8316], ["Sr", 0.7049, 0.3815, 0.8078], ["O", 0.297, 0.4824, 0.702], ["O", 0.1611, 0.3327, 0.6556], ["O", 0.4931, 0.6504, 0.9129], ["O", 0.1586, 0.8384, 0.9603], ["Hf", 0.5983, 0.8543, 0.7899], ["O", 0.8517, 0.1661, 0.6555], ["O", 0.6776, 0.8325, 0.9575], ["O", 0.8521, 0.0364, 0.7086], ["O", 0.9898, 0.5399, 0.961], ["Hf", 0.6818, 0.6783, 0.9328], ["Hf", 0.0304, 0.7509, 0.6883], ["O", 0.5145, 0.5071, 0.6566], ["Hf", 0.5313, 0.569, 0.7547], ["O", 0.1818, 0.5376, 0.8485], ["Hf", 0.8295, 0.885, 0.7379], ["Hf", 0.2709, 0.7633, 0.7335], ["O", 0.4666, 0.1684, 0.8164], ["O", 0.3659, 0.771, 0.8756], ["O", 0.973, 0.1699, 0.9012], ["O", 0.4174, 0.8378, 0.7039], ["Hf", 0.9976, 0.6939, 0.9392], ["O", 0.3113, 0.6535, 0.6515], ["Hf", 0.5973, 0.3318, 0.7335], ["Hf", 0.647, 0.1674, 0.9368], ["O", 0.4173, 0.1668, 0.7506], ["Hf", 0.2353, 0.0444, 0.8291], ["O", 0.0021, 0.0053, 0.6553], ["Hf", 0.1576, 0.3833, 0.7363], ["Hf", 0.4596, 0.0541, 0.7823], ["O", 0.6503, 0.2562, 0.898], ["Hf", 0.8336, 0.0108, 0.9276], ["Sr", 0.7964, 0.7537, 0.8548], ["O", 0.5723, 0.5063, 0.7137], ["O", 0.1993, 0.3244, 0.9614], ["O", 0.6811, 0.3314, 0.9604], ["O", 0.6073, 0.4518, 0.7686], ["O", 0.9688, 0.0189, 0.9579], ["O", 0.6752, 0.1207, 0.703], ["O", 0.3127, 0.3666, 0.7574], ["O", 0.2693, 0.3622, 0.8566], ["O", 0.0001, 0.0035, 0.7633], ["Hf", 0.7963, 0.4508, 0.8833], ["O", 0.8696, 0.7651, 0.7098], ["O", 0.6747, 0.3174, 0.6535], ["Sr", 0.369, 0.0287, 0.6806], ["O", 0.949, 0.4013, 0.8858], ["O", 0.1086, 0.7078, 0.9037], ["O", 0.8014, 0.594, 0.9102], ["O", 0.7656, 0.9084, 0.8158], ["Sr", 0.3978, 0.813, 0.9296], ["Hf", 0.8104, 0.3083, 0.6776], ["O", 0.2259, 0.8684, 0.8413], ["O", 0.1548, 0.8396, 0.6554], ["O", 0.7873, 0.3756, 0.7182], ["O", 0.1083, 0.6295, 0.7009], ["O", 0.8142, 0.164, 0.9576], ["O", 0.6454, 0.4182, 0.8545], ["O", 0.9958, 0.3212, 0.704], ["O", 0.5303, 0.5268, 0.9618], ["O", 0.3209, 0.2002, 0.6533], ["O", 0.3123, 0.6127, 0.9602], ["Hf", 0.1688, 0.5165, 0.675], ["O", 0.5223, 0.5793, 0.854], ["Sr", 0.5066, 0.0296, 0.8624], ["Hf", 0.6807, 0.6639, 0.682], ["Hf", 0.2209, 0.1321, 0.7599], ["O", 0.4176, 0.8678, 0.7636], ["O", 0.9293, 0.6003, 0.8512], ["O", 0.2207, 0.4597, 0.904], ["O", 0.6515, 0.0101, 0.9129], ["Hf", 0.3696, 0.3467, 0.6833], ["Hf", 0.0115, 0.1502, 0.6801], ["O", 0.9888, 0.2649, 0.7628], ["O", 0.246, 0.9879, 0.7846], ["O", 0.1763, 0.8754, 0.7187]]}, "definitions": "The barrier for holes is the channel's valence edge less the insulator's, and that for electrons is the insulator's conduction edge less the channel's. By our own rule, the glass's valence edge passes over one filled level for every 20 anions, which in oxides usually puts it 0.2 to 0.7 eV under the highest, and with nitrogen can put it further. Its conduction edge passes over up to as many empty levels that are spread over fewer than ten atoms.", "run_times": ["r²SCAN and HSE06 on the channel's crystal (4 atoms): 11 s on 16 vCPUs (Intel Xeon).", "melt, quench and vibrations of the glass with PET-MAD, 6 runs (98 atoms): 1,876 to 2,606 s each on 4 vCPUs (AMD EPYC).", "r²SCAN relaxation of the glass in the DFT code, 6 runs (98 atoms): 123 to 429 s each on 16 vCPUs (AMD EPYC, Intel Xeon).", "levels of the glass in the DFT code, once with HSE06 and twice with dielectric-dependent PBE0, 6 runs (98 atoms): 647 to 1,351 s each on 16 vCPUs (AMD EPYC, Intel Xeon).", "melt and quench of the insulator on the channel with PET-MAD, 10 runs (275 atoms): 570 to 1,622 s each on 16 vCPUs (AMD EPYC, Intel Xeon).", "r²SCAN relaxation of the stack in the DFT code, 10 runs (365 atoms): 509 to 1,015 s each on 16 vCPUs (AMD EPYC, Intel Xeon)."]}